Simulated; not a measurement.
{"series": "A free film of polar orthorhombic (Pca2₁) Hf0.5Zr0.5O2 with (001) faces, 6 layers of cations thick, at its crystal's own lattice, with 1 × (H2O taken up) on each face of the cell", "what_changes": "what cancels the polarisation's bound charge", "about": "These values are gathered from the members' own records, and the series may have further members that aren't given here. A pair of members is compared in the methods that have both. The methods disagree on it if two put it in opposite orders, each by more than any stated margin, and it's otherwise too close to tell if one is within that margin. Signs are counted likewise. A percentage is null where the mean size is within the margin. Agreement between methods doesn't show that they're right.", "quantities": [{"quantity": "the film's energy over the compound's usual crystal, against free H2O at 0 K, in meV per cation", "methods_and_checks": [{"for": ["nothing"], "about": "Single points, in VASP unless another code is named, on r²SCAN+rVV10 structures that the learned potential PET-MAD searched, at 0 K with static nuclei. One-shot HSE06 is HSE06's energy and levels on r²SCAN+rVV10's orbitals, without self-consistency. r²SCAN+rVV10's adsorption energies of water, with no vibrations, against 10 heats measured on oxides' powders: 39% off on average (our mark is 25%), and 10 are too large in size; the changes between them are 59% off (mark 50%), and 26 of 33 go the right way. This missed our marks. r²SCAN+rVV10's adsorption energies of water and ammonia, with no vibrations, against 6 from thermal desorption off single faces of TiO2 and MgO: 24% off on average (our mark is 25%), and 5 are too large in size; the changes between them are 40% off (mark 50%), and 6 of 6 go the right way. This met our marks. r²SCAN+rVV10's surface energies with water, against 7 measured on powders: 62% off on average (our mark is 25%), and 0 are too large in size; the changes between them are 92% off (mark 50%), and 13 of 17 go the right way. This missed our marks. A search with twice the effort, from another seed, found a lower form, by over 0.02 J/m², in 3 of 34 films with an ending or moved ions that keep their phase. The largest gain was 0.09 J/m², or 8% of their mean surface energy. The records give the forms so found, but a film with no such start may have missed as much."}, {"for": ["1 × (H⁺ taken off on the polarisation's positive face and H⁺ added on its negative one)"], "about": "Single points, in VASP unless another code is named, on r²SCAN+rVV10 structures that the learned potential PET-MAD searched, at 0 K with static nuclei. One-shot HSE06 is HSE06's energy and levels on r²SCAN+rVV10's orbitals, without self-consistency. It hasn't been checked against measurements. A search with twice the effort, from another seed, found a lower form, by over 0.02 J/m², in 3 of 34 films with an ending or moved ions that keep their phase. The largest gain was 0.09 J/m², or 8% of their mean surface energy. The records give the forms so found, but a film with no such start may have missed as much."}], "members": [{"member": "nothing", "note": "It has left its phase, as it was cut.", "r²SCAN+rVV10": 217.9, "r²SCAN": 178.4, "PBEsol": 163.1, "LDA": 152.6, "one-shot HSE06": 174.2, "HSE06": 172.8}, {"member": "1 × (H⁺ taken off on the polarisation's positive face and H⁺ added on its negative one)", "r²SCAN+rVV10": 276.6, "r²SCAN": 252.7, "PBEsol": 236.2, "LDA": 218.2, "one-shot HSE06": 259.5, "HSE06": 258.5}], "agreement": {"margin": 3.0, "all methods": {"on_each_member's_sign": {"agree": 2, "disagree": 0}, "on_each_pair's_order": {"agree": 1, "disagree": 0}}, "r²SCAN against r²SCAN+rVV10": {"on_each_member's_sign": {"agree": 2, "disagree": 0}, "on_each_pair's_order": {"agree": 1, "disagree": 0}, "mean_difference": -31.7, "mean_absolute_difference_as_percent_of_the_mean_size": 12.8, "mean_absolute_difference_in_changes_between_members_as_percent_of_their_mean_size": 26.6}, "PBEsol against r²SCAN+rVV10": {"on_each_member's_sign": {"agree": 2, "disagree": 0}, "on_each_pair's_order": {"agree": 1, "disagree": 0}, "mean_difference": -47.6, "mean_absolute_difference_as_percent_of_the_mean_size": 19.3, "mean_absolute_difference_in_changes_between_members_as_percent_of_their_mean_size": 24.5}, "LDA against r²SCAN+rVV10": {"on_each_member's_sign": {"agree": 2, "disagree": 0}, "on_each_pair's_order": {"agree": 1, "disagree": 0}, "mean_difference": -61.9, "mean_absolute_difference_as_percent_of_the_mean_size": 25.0, "mean_absolute_difference_in_changes_between_members_as_percent_of_their_mean_size": 11.8}, "one-shot HSE06 against r²SCAN+rVV10": {"on_each_member's_sign": {"agree": 2, "disagree": 0}, "on_each_pair's_order": {"agree": 1, "disagree": 0}, "mean_difference": -30.4, "mean_absolute_difference_as_percent_of_the_mean_size": 12.3, "mean_absolute_difference_in_changes_between_members_as_percent_of_their_mean_size": 45.3}, "HSE06 against r²SCAN+rVV10": {"on_each_member's_sign": {"agree": 2, "disagree": 0}, "on_each_pair's_order": {"agree": 1, "disagree": 0}, "mean_difference": -31.6, "mean_absolute_difference_as_percent_of_the_mean_size": 12.8, "mean_absolute_difference_in_changes_between_members_as_percent_of_their_mean_size": 46.0}}}, {"quantity": "the film's gap, in eV", "methods_and_checks": ["Single points, in VASP unless another code is named, on r²SCAN+rVV10 structures that the learned potential PET-MAD searched, at 0 K with static nuclei. One-shot HSE06 is HSE06's energy and levels on r²SCAN+rVV10's orbitals, without self-consistency. The crystals' ionisation energies in HSE06, one-shot or self-consistent, against 9 from photoemission on oxides and GaN: 7% off on average (our mark is 10%), and 3 are too large in size; the changes between them are 71% off (mark 50%), and 24 of 27 go the right way. This missed our marks. A search with twice the effort, from another seed, found a lower form, by over 0.02 J/m², in 3 of 34 films with an ending or moved ions that keep their phase. The largest gain was 0.09 J/m², or 8% of their mean surface energy. The records give the forms so found, but a film with no such start may have missed as much. With hydrogen on the faces, the levels depend on which of several nearly tied arrangements is lowest. In 33 of our first 94 watered films with several forms, those within 0.1 eV of each other differed by over 0.5 eV in the vacuum's step, and by up to 1.9 eV, or 30% of an ionisation energy. One-shot gaps are wider than self-consistent ones by 10% in TiO2, 32% in CeO2, and within 5% of them in our other compounds that had both."], "members": [{"member": "nothing", "note": "It has left its phase, as it was cut.", "r²SCAN+rVV10": 4.44, "one-shot HSE06": 5.67, "HSE06": 5.56}, {"member": "1 × (H⁺ taken off on the polarisation's positive face and H⁺ added on its negative one)", "r²SCAN+rVV10": 4.22, "one-shot HSE06": 5.47, "HSE06": 5.42}], "agreement": {"margin": 0.05, "all methods": {"on_each_member's_sign": {"agree": 2, "disagree": 0}, "on_each_pair's_order": {"agree": 1, "disagree": 0}}, "one-shot HSE06 against r²SCAN+rVV10": {"on_each_member's_sign": {"agree": 2, "disagree": 0}, "on_each_pair's_order": {"agree": 1, "disagree": 0}, "mean_difference": 1.24, "mean_absolute_difference_as_percent_of_the_mean_size": 28.6, "mean_absolute_difference_in_changes_between_members_as_percent_of_their_mean_size": 9.1}, "HSE06 against r²SCAN+rVV10": {"on_each_member's_sign": {"agree": 2, "disagree": 0}, "on_each_pair's_order": {"agree": 1, "disagree": 0}, "mean_difference": 1.16, "mean_absolute_difference_as_percent_of_the_mean_size": 26.8, "mean_absolute_difference_in_changes_between_members_as_percent_of_their_mean_size": 36.4}}}, {"quantity": "the vacuum's level beside the polarisation's negative face, over that beside its positive one, in eV", "methods_and_checks": ["Single points, in VASP unless another code is named, on r²SCAN+rVV10 structures that the learned potential PET-MAD searched, at 0 K with static nuclei. One-shot HSE06 is HSE06's energy and levels on r²SCAN+rVV10's orbitals, without self-consistency. It hasn't been checked against measurements. A search with twice the effort, from another seed, found a lower form, by over 0.02 J/m², in 3 of 34 films with an ending or moved ions that keep their phase. The largest gain was 0.09 J/m², or 8% of their mean surface energy. The records give the forms so found, but a film with no such start may have missed as much. With hydrogen on the faces, the levels depend on which of several nearly tied arrangements is lowest. In 33 of our first 94 watered films with several forms, those within 0.1 eV of each other differed by over 0.5 eV in the vacuum's step, and by up to 1.9 eV, or 30% of an ionisation energy."], "members": [{"member": "nothing", "note": "It has left its phase, as it was cut.", "r²SCAN+rVV10": 0.41, "r²SCAN": 0.41, "PBEsol": 0.4, "LDA": 0.41}, {"member": "1 × (H⁺ taken off on the polarisation's positive face and H⁺ added on its negative one)", "r²SCAN+rVV10": -1.08, "r²SCAN": -1.07, "PBEsol": -1.11, "LDA": -1.16}], "agreement": {"margin": 0.05, "all methods": {"on_each_member's_sign": {"agree": 2, "disagree": 0}, "on_each_pair's_order": {"agree": 1, "disagree": 0}}, "r²SCAN against r²SCAN+rVV10": {"on_each_member's_sign": {"agree": 2, "disagree": 0}, "on_each_pair's_order": {"agree": 1, "disagree": 0}, "mean_difference": 0.005, "mean_absolute_difference_as_percent_of_the_mean_size": 0.7, "mean_absolute_difference_in_changes_between_members_as_percent_of_their_mean_size": 0.7}, "PBEsol against r²SCAN+rVV10": {"on_each_member's_sign": {"agree": 2, "disagree": 0}, "on_each_pair's_order": {"agree": 1, "disagree": 0}, "mean_difference": -0.02, "mean_absolute_difference_as_percent_of_the_mean_size": 2.7, "mean_absolute_difference_in_changes_between_members_as_percent_of_their_mean_size": 1.3}, "LDA against r²SCAN+rVV10": {"on_each_member's_sign": {"agree": 2, "disagree": 0}, "on_each_pair's_order": {"agree": 1, "disagree": 0}, "mean_difference": -0.04, "mean_absolute_difference_as_percent_of_the_mean_size": 5.4, "mean_absolute_difference_in_changes_between_members_as_percent_of_their_mean_size": 5.4}}}]}